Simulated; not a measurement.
{"formula": "SrHfS3", "space_group": "Pnma", "property": "spin–orbit splittings at the band edges", "method": {"name": "r²SCAN with spin–orbit coupling", "program": "dft", "known_error": "In our tests on 11 semiconductors with no atom heavier than tellurium, r²SCAN's split-off energies were typically 5% under the measured ones (in Carrier and Wei, arXiv:cond-mat/0403409), while its gaps are usually too narrow, and its spin splittings have had only one test against measurement (Sakano et al., arXiv:1205.3005)."}, "notes": ["The bands, and so the gap, were made self-consistent with spin–orbit coupling, with no atom moved.", "The crystal has an inversion, which with time reversal keeps every level twofold, so no band's spins are split.", "The remaining notes are on the crystal's structure and ground state.", "The gap in r²SCAN is typically 20 to 30% too narrow, by our tests.", "With spin–orbit coupling a gap in r²SCAN is usually too narrow, so it needn't be nearer the real one than the gap without."], "caution": "Some of these results are doubtful; see the notes after them.", "structure": {"cell": {"a": 7.088, "b": 9.746, "c": 6.741}, "sites": [["Sr", "4c", 0.0768, 0.25, 0.4768], ["Hf", "4a", 0, 0, 0], ["S", "4c", 0.4823, 0.25, 0.5941], ["S", "8d", 0.1981, 0.548, 0.694]], "relaxed_in": "r²SCAN", "starting_structure": "a calculated one from the Materials Project"}, "values": {"r²SCAN_gap_without_the_coupling_eV": 1.82, "r²SCAN_gap_with_the_coupling_eV": 1.71, "valence_top_at": "Γ", "conduction_bottom_at": "Γ", "valence_spin_splitting_meV": 0, "valence_spin_splitting_coefficient_α_eV_Å": 0, "conduction_spin_splitting_meV": 0, "conduction_spin_splitting_coefficient_α_eV_Å": 0}, "ground_state": {"method": "r²SCAN", "program": "dft", "energy_above_hull_meV_per_atom": 7, "magnetic_order": "none"}, "notes_on_the_results": {"notes": ["Without the coupling, the valence edge at Γ has three levels within 39 meV. With it, the second pair of levels there lies 28 meV lower than the first, and the third 187 meV lower. The closest fit to one threefold level has a split-off energy of 170 meV. That doesn't count as a value, since without the coupling another level lies only 221 meV beyond them, and may be among those pairs.", "Without the coupling, the conduction edge at Γ has three levels within 141 meV. With it, the second pair of levels there lies 50 meV higher than the first, and the third 231 meV higher. The closest fit to one threefold level has a split-off energy of 160 meV, with the reverse of the coupling's sign in p orbitals. That doesn't count as a value, since without the coupling another level lies only 181 meV beyond them, and may be among those pairs.", "The remaining notes are on the crystal's structure and ground state.", "The crystal lies 7 meV per atom above another structure of this formula, one from OQMD in space group Pnma too but with its atoms arranged differently."]}, "run_times": {"this_property": ["r²SCAN+SOC single point with band energies (20 atoms, 24 k-points, with a search for the band edges over many further k-points): 24 s on 16 vCPUs (AMD EPYC)."]}}